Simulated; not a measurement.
{"material": "amorphous SiO₂/largely crystalline HfO₂ with an oxide layer of 75% La and 25% Sn", "family": "dipole layers between amorphous silica and largely crystalline hafnia", "design": {"dopant": "Sn", "codopant": "La", "share": 75}, "added_cations_1e14_per_cm2": {"La": 5.44, "Sn": 1.81}, "method": "Learned potentials made this structure. NEP89 quenched the two films, and PET-MAD relaxed them, and then, with every mass set to 25 u, melted the middle of the stack at 5000 K, held it at 3200 K for 4.5 ps, cooled it to 1400 K in 9 ps and then to 100 K, and relaxed it. r²SCAN at 500 eV (PAW, Γ point, dipole correction) then relaxed it for up to 12 steps, towards 0.12 eV/Å. Atoms tagged 0 stayed where the potentials put them, and those tagged 2 moved as one body. The undoped stacks' and crystalline oxides' values were calculated beforehand in the DFT code, with the same PAW files. A threshold shift is the vacuum step of a blank, which is the same stack with a layer of HfO₂, less this stack's.", "check_against_measurements": "This method missed its check: for six elements, differences between mean shifts were 0.32 V off, where 0.25 was allowed and predicting no change gives 0.44. That supports a large change's direction, and not its size. The other quantities are unchecked. No measured shift was compared for Sn.", "limits": "There is no silicon channel, gate metal or fixed charge, and the layer was put at the interface by hand. The potentials have no explicit long-range electrostatics. PET-MAD's energies favour large dipoles more than r²SCAN's do, so it probably exaggerates differences between layers. The slab's free faces can set its gap. The melt's height is fixed by an assumed volume for each oxide, which the added thickness mostly repeats.", "note": "This is one small glass. Its step scatters from glass to glass by 0.6 to 1.2 V, depending on the layer, so only the mean of many is a prediction. A state's shares are as the DFT code divides it among the atoms, and another division would give other shares.", "zero_of_the_shifts": "The blank only adds HfO₂ to HfO₂, which should shift nothing, yet its vacuum step lies 0.26 ± 0.05 V from that of the stack with no layer, for an unknown cause. So the zero of these shifts is unsure by about that much, and those from the blank were mostly more negative than the measured ones.", "threshold_shift_of_all_cells_V": {"mean": -0.511, "standard_error": 0.065, "cells": 123, "mean_from_the_stack_with_no_layer": -0.237}, "r2SCAN": {"vacuum_step_hafnia_less_silica_eV": -1.767, "slab_gap_eV": 1.592, "highest_filled_state_shares": {"Si": 0.02, "O": 0.94, "Hf": 0.0, "La": 0.03, "Sn": 0.0}, "lowest_empty_state_shares": {"Si": 0.04, "O": 0.51, "Hf": 0.01, "La": 0.01, "Sn": 0.43}, "threshold_shift_V": -0.146, "largest_force_left_eV_per_angstrom": 0.091, "dopants": {"La": {"effective_coordination_number": 5.66, "oxygen_bond_angstrom": 2.467, "share_of_its_oxygens_on_Si": 0.57, "share_of_its_oxygens_on_Hf": 0.5}, "Sn": {"effective_coordination_number": 4.45, "oxygen_bond_angstrom": 1.985, "share_of_its_oxygens_on_Si": 0.56, "share_of_its_oxygens_on_Hf": 0.33}}, "Si_O_Si_bridges": 37, "oxygens_on_one_Si": 22, "O_O_bonds": 0}, "structure_from_the_learned_potentials": {"cell_angstrom": [10.5, 10.5, 30.0], "elements": "Si Si O O O O Si Si O Si Si Si O O Si O O O O O Si Si Si O Si Si O O Si Si O Si O O O O O Si Si O O O O O O O O O O O Si O Si O O O Si O O O Si O O O O O O O O Si Si O O O O O O O O Hf Hf O Hf Hf O O Hf O O Hf Hf O O O Hf O O O O O O O Hf O O Hf Hf Hf Hf O O Hf Hf O O O Hf Hf O O O O O O Hf O O Hf Hf O O O O Hf O O Hf O O O Hf O Hf O O La O Sn O O O O La O O O La La La O O Sn La O O", "tags": "010100010111011111010101011000001110111100011011101101011010000110011010122222112222222112211212121211111112222112212221112122121212211111221111111111111111111111111", "positions_angstrom": [[0.085, 1.847, 6.518], [0.958, 8.071, 9.535], [5.733, 1.923, 9.18], [9.503, 3.685, 10.328], [9.48, 2.924, 5.887], [9.494, 8.159, 6.458], [8.336, 3.964, 6.514], [2.067, 10.09, 14.458], [6.788, 7.422, 6.228], [4.078, 0.851, 12.509], [5.924, 0.589, 10.14], [8.509, 0.84, 11.204], [6.843, 3.628, 5.939], [4.908, 4.129, 11.8], [6.847, 8.152, 9.454], [3.083, 2.161, 12.252], [8.988, 7.464, 13.08], [1.421, 8.574, 14.372], [8.656, 5.58, 6.409], [6.695, 8.992, 13.13], [0.212, 9.227, 6.809], [8.992, 3.557, 11.875], [4.4, 2.756, 8.786], [5.205, 3.032, 16.762], [8.275, 7.118, 6.89], [8.014, 8.439, 12.267], [1.26, 8.606, 11.022], [4.267, 8.167, 5.447], [3.259, 9.254, 6.197], [3.869, 7.798, 8.565], [1.657, 8.867, 6.086], [5.261, 3.991, 6.2], [7.496, 4.122, 12.201], [9.968, 4.37, 12.845], [3.253, 10.145, 13.272], [4.216, 2.88, 5.575], [8.826, 9.889, 11.911], [10.276, 2.508, 16.998], [6.05, 4.601, 12.82], [3.439, 3.325, 9.928], [1.594, 2.156, 5.969], [10.28, 0.24, 6.322], [2.362, 7.375, 8.993], [5.218, 7.81, 9.575], [0.945, 0.726, 14.228], [8.092, 7.309, 8.51], [6.656, 9.827, 9.355], [4.56, 0.312, 11.023], [8.854, 1.295, 9.694], [3.715, 9.208, 7.767], [7.844, 6.073, 17.628], [7.493, 7.811, 10.887], [5.203, 6.975, 6.126], [5.767, 4.056, 14.308], [8.313, 3.641, 8.094], [0.901, 6.002, 14.4], [1.93, 7.118, 14.949], [0.012, 2.103, 8.12], [0.008, 6.791, 9.77], [4.516, 6.73, 7.566], [3.172, 1.799, 6.246], [5.078, 5.465, 5.5], [3.427, 1.845, 7.857], [6.08, 6.221, 12.996], [9.192, 1.937, 12.219], [3.462, 0.288, 5.69], [4.916, 3.97, 7.812], [0.659, 9.141, 17.412], [6.924, 1.036, 11.326], [9.313, 2.744, 8.988], [3.401, 3.633, 11.5], [0.502, 9.185, 8.428], [9.627, 0.58, 19.642], [4.449, 4.275, 22.741], [1.973, 2.52, 24.498], [4.782, 6.025, 24.552], [10.032, 2.518, 24.553], [1.973, 6.022, 24.499], [0.629, 5.414, 19.465], [2.62, 9.657, 17.838], [3.339, 9.522, 23.025], [7.222, 9.524, 24.497], [5.927, 7.771, 24.127], [0.675, 4.267, 24.128], [4.449, 0.773, 22.741], [1.922, 7.773, 22.54], [0.674, 7.769, 24.127], [8.311, 9.211, 16.333], [7.231, 7.475, 18.214], [0.678, 0.768, 24.128], [8.59, 9.521, 23.025], [9.586, 8.106, 19.164], [3.38, 5.832, 20.848], [9.702, 0.77, 22.74], [3.234, 2.614, 17.251], [7.172, 7.768, 22.54], [2.805, 10.214, 15.901], [1.973, 9.52, 24.498], [1.951, 0.191, 19.613], [7.223, 6.024, 24.5], [5.942, 6.839, 20.497], [4.06, 9.461, 20.834], [0.603, 7.148, 18.196], [7.137, 5.553, 16.284], [5.817, 1.75, 20.12], [4.184, 7.531, 19.71], [2.116, 4.326, 20.33], [3.338, 6.024, 23.026], [5.924, 0.771, 24.128], [4.781, 9.521, 24.552], [7.22, 2.52, 24.497], [6.32, 9.247, 17.006], [0.678, 1.073, 20.728], [10.032, 6.019, 24.55], [1.922, 4.272, 22.542], [7.638, 4.98, 18.851], [8.588, 2.518, 23.026], [8.589, 6.019, 23.025], [4.779, 2.525, 24.553], [8.104, 9.486, 21.014], [3.263, 3.851, 18.765], [2.92, 3.744, 15.612], [9.699, 4.267, 22.741], [8.414, 2.643, 20.866], [3.339, 2.524, 23.025], [7.172, 0.771, 22.541], [9.565, 1.044, 16.795], [5.924, 4.273, 24.129], [9.355, 4.218, 19.892], [7.169, 4.273, 22.542], [3.83, 0.878, 18.178], [1.922, 0.774, 22.54], [9.7, 7.77, 22.738], [7.781, 7.623, 20.295], [9.44, 6.209, 17.189], [4.533, 8.843, 18.124], [7.587, 0.823, 20.331], [2.259, 7.917, 19.08], [4.45, 7.773, 22.739], [10.032, 9.519, 24.552], [4.058, 0.826, 20.166], [0.527, 3.004, 20.502], [9.326, 9.835, 17.95], [7.308, 10.24, 18.617], [2.034, 6.98, 16.557], [8.942, 0.33, 14.601], [4.676, 6.011, 18.428], [5.248, 7.808, 13.808], [10.236, 3.412, 15.642], [6.04, 0.294, 15.923], [5.588, 7.821, 15.708], [5.208, 1.387, 13.48], [5.586, 4.524, 20.066], [9.532, 3.3, 18.181], [8.719, 5.98, 20.923], [3.451, 6.909, 14.237], [9.031, 5.362, 14.849], [0.606, 6.596, 11.911], [1.433, 3.259, 13.986], [3.145, 2.474, 20.95], [2.254, 4.577, 12.056], [5.991, 2.155, 15.142], [4.672, 5.469, 16.23], [7.891, 2.218, 14.733], [1.303, 2.136, 17.388]]}, "structure_after_r2SCAN": {"cell_angstrom": [10.5, 10.5, 30.0], "elements": "Si Si O O O O Si Si O Si Si Si O O Si O O O O O Si Si Si O Si Si O O Si Si O Si O O O O O Si Si O O O O O O O O O O O Si O Si O O O Si O O O Si O O O O O O O O Si Si O O O O O O O O Hf Hf O Hf Hf O O Hf O O Hf Hf O O O Hf O O O O O O O Hf O O Hf Hf Hf Hf O O Hf Hf O O O Hf Hf O O O O O O Hf O O Hf Hf O O O O Hf O O Hf O O O Hf O Hf O O La O Sn O O O O La O O O La La La O O Sn La O O", "tags": "010100010111011111010101011000001110111100011011101101011010000110011010122222112222222112211212121211111112222112212221112122121212211111221111111111111111111111111", "positions_angstrom": [[0.085, 1.847, 6.518], [0.99, 8.121, 9.555], [5.733, 1.923, 9.18], [9.615, 3.683, 10.307], [9.48, 2.924, 5.887], [9.494, 8.159, 6.458], [8.336, 3.964, 6.514], [2.421, 10.26, 14.614], [6.788, 7.422, 6.228], [4.384, 0.941, 12.615], [6.006, 0.609, 10.141], [8.608, 0.861, 11.202], [6.843, 3.628, 5.939], [5.231, 4.189, 11.754], [6.873, 8.165, 9.459], [3.429, 2.285, 12.386], [9.185, 7.469, 13.012], [1.76, 8.754, 14.586], [8.656, 5.58, 6.409], [6.961, 9.088, 13.157], [0.212, 9.227, 6.809], [9.223, 3.588, 11.884], [4.4, 2.756, 8.786], [5.659, 3.173, 16.782], [8.275, 7.118, 6.89], [8.208, 8.474, 12.231], [1.384, 8.664, 11.018], [4.267, 8.167, 5.447], [3.259, 9.254, 6.197], [3.869, 7.798, 8.565], [1.657, 8.867, 6.086], [5.261, 3.991, 6.2], [7.792, 4.279, 12.252], [10.292, 4.33, 12.829], [3.563, 10.252, 13.401], [4.216, 2.88, 5.575], [9.004, 9.918, 11.862], [10.747, 2.655, 17.072], [6.32, 4.737, 12.809], [3.539, 3.346, 9.993], [1.594, 2.156, 5.969], [10.28, 0.24, 6.322], [2.362, 7.375, 8.993], [5.238, 7.825, 9.567], [1.299, 0.894, 14.354], [8.092, 7.309, 8.51], [6.69, 9.84, 9.336], [4.708, 0.342, 11.118], [8.871, 1.307, 9.679], [3.715, 9.208, 7.767], [8.36, 6.236, 17.674], [7.541, 7.879, 10.895], [5.203, 6.975, 6.126], [6.074, 4.187, 14.307], [8.313, 3.641, 8.094], [1.212, 6.165, 14.4], [2.257, 7.248, 15.0], [0.012, 2.103, 8.12], [0.023, 6.87, 9.856], [4.516, 6.73, 7.566], [3.172, 1.799, 6.246], [5.078, 5.465, 5.5], [3.427, 1.845, 7.857], [6.272, 6.348, 12.989], [9.293, 1.959, 12.214], [3.462, 0.288, 5.69], [4.916, 3.97, 7.812], [1.196, 9.298, 17.493], [7.027, 1.057, 11.318], [9.313, 2.744, 8.988], [3.701, 3.712, 11.544], [0.502, 9.185, 8.428], [10.199, 0.757, 19.627], [5.091, 4.482, 22.784], [2.615, 2.726, 24.542], [5.424, 6.231, 24.596], [10.673, 2.724, 24.596], [2.615, 6.229, 24.542], [1.186, 5.578, 19.523], [3.133, 9.855, 17.953], [3.981, 9.728, 23.069], [7.864, 9.73, 24.54], [6.569, 7.977, 24.17], [1.317, 4.474, 24.171], [5.091, 0.979, 22.785], [2.563, 7.979, 22.583], [1.316, 7.975, 24.17], [8.83, 9.359, 16.335], [7.761, 7.652, 18.238], [1.319, 0.974, 24.171], [9.232, 9.727, 23.068], [10.112, 8.254, 19.19], [3.979, 6.019, 20.889], [10.343, 0.976, 22.784], [3.699, 2.758, 17.289], [7.814, 7.975, 22.583], [3.232, 10.465, 16.015], [2.615, 9.726, 24.542], [2.518, 0.38, 19.732], [7.865, 6.23, 24.543], [6.513, 7.051, 20.55], [4.646, 9.663, 20.878], [1.122, 7.28, 18.236], [7.583, 5.684, 16.374], [6.43, 1.926, 20.14], [4.755, 7.711, 19.737], [2.709, 4.517, 20.366], [3.98, 6.231, 23.069], [6.566, 0.977, 24.171], [5.423, 9.727, 24.595], [7.861, 2.726, 24.54], [6.841, 9.384, 17.021], [1.189, 1.242, 20.789], [10.674, 6.225, 24.593], [2.564, 4.478, 22.586], [8.207, 5.179, 18.937], [9.23, 2.724, 23.07], [9.231, 6.226, 23.068], [5.421, 2.731, 24.597], [8.736, 9.681, 21.063], [3.758, 4.059, 18.742], [3.354, 3.91, 15.677], [10.341, 4.473, 22.785], [9.053, 2.803, 20.929], [3.981, 2.73, 23.068], [7.813, 0.977, 22.584], [10.012, 1.211, 16.83], [6.566, 4.479, 24.172], [9.942, 4.41, 19.96], [7.811, 4.479, 22.586], [4.365, 1.074, 18.262], [2.564, 0.98, 22.584], [10.342, 7.976, 22.781], [8.364, 7.819, 20.332], [9.941, 6.356, 17.208], [5.066, 9.047, 18.171], [8.191, 0.996, 20.352], [2.818, 8.055, 19.092], [5.092, 7.979, 22.782], [10.673, 9.725, 24.595], [4.658, 1.037, 20.227], [1.149, 3.17, 20.574], [9.845, 9.982, 17.952], [7.847, 10.35, 18.675], [2.426, 7.006, 16.591], [9.31, 0.549, 14.635], [5.25, 6.188, 18.485], [5.531, 7.95, 13.855], [10.681, 3.578, 15.734], [6.656, 0.473, 15.955], [6.003, 7.985, 15.736], [5.548, 1.442, 13.576], [6.158, 4.718, 20.13], [10.034, 3.433, 18.282], [9.319, 6.189, 20.976], [3.774, 7.072, 14.299], [9.343, 5.377, 14.852], [0.837, 6.627, 11.911], [1.844, 3.431, 14.066], [3.849, 2.748, 20.989], [2.607, 4.706, 12.13], [6.411, 2.317, 15.15], [5.091, 5.617, 16.285], [8.314, 2.522, 14.776], [1.772, 2.264, 17.454]]}, "run_times": ["melt and quench of 2 cells with the learned potential PET-MAD, 64 runs (165 atoms): 2,073 to 5,273 s each on 4 vCPUs (AMD EPYC, Intel Xeon).", "r²SCAN relaxation, 128 runs (165 atoms): 131 to 2,076 s each on 16 vCPUs (AMD EPYC, Intel Xeon).", "HSE06 single point, 4 runs (165 atoms): 405 to 463 s each on 16 vCPUs (AMD EPYC)."]}